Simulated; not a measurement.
{"formula": "CuInTiS3", "space_group": "Cmcm", "property": "plasma frequency and Fermi velocity", "method": {"name": "r²SCAN", "program": "The DFT code and BoltzTraP2 26.3.1", "known_error": "In our tests on 28 metals, its plasma frequencies missed the measured ones by 13% in the median and were mostly too high, most of all in the magnets Fe and FeSn, at 1.7 and 2.6 times the measured."}, "notes": ["BoltzTraP2 interpolated the bands from 1120 irreducible k-points. The sums over the Fermi surface are at 300 K, without spin–orbit coupling. The plasma frequency is Drude's, unscreened. All electrons are taken to have one mean free path λ, which isn't calculated. Correlations that make electrons heavier are left out.", "The remaining notes are on the crystal's structure and ground state.", "r²SCAN puts Cu's and Ag's filled d levels too high, so such a compound's gap is typically 0.6 to 1.1 eV too narrow, and can close."], "caution": "Some of these results are doubtful; see the notes after them.", "values": {"plasma_frequency_eV": 0.31, "rms_fermi_velocity_1e5_m_per_s": 1.98, "resistivity_times_mean_free_path_1e-16_ohm_m2": null, "lowest_plasma_frequency_eV": 0.26, "highest_plasma_frequency_eV": 0.38, "resistivity_times_mean_free_path_along_best_axis_1e-16_ohm_m2": 826, "resistivity_times_mean_free_path_along_worst_axis_1e-16_ohm_m2": null}, "structure": {"cell": {"a": 3.555, "b": 13.75, "c": 9.448}, "sites": [["Cu", "4c", 0, 0.4586, 0.25], ["In", "4c", 0, 0.7379, 0.25], ["Ti", "4a", 0, 0, 0], ["S", "4c", 0, 0.0622, 0.25], ["S", "8f", 0, 0.378, 0.0442]], "relaxed_in": "r²SCAN", "starting_structure": "a calculated one from the Open Quantum Materials Database"}, "ground_state": {"method": "r²SCAN", "program": "dft", "energy_above_hull_meV_per_atom": 95, "magnetic_order": "none"}, "notes_on_the_results": {"notes": ["The plasma frequency is 0.38 eV along c, 0.27 along b and 0.26 along a, with a root mean square of 0.31. On their own k-mesh, these sums have 0.018 states per eV and atom at the Fermi level.", "The resistivity times λ is 826 × 10⁻¹⁶ Ω m² along c, 1300 along a and 1400 along b, with a harmonic mean of 1100. A product of over 999 isn't given as a value, since it is only rough, and the k-mesh's noise can make it far too low.", "In this method it has few carriers, whose number rests on a slight overlap of the bands, so these figures are only rough."]}, "run_times": {"this_property": ["r²SCAN single point with band energies, 7 runs (12 atoms, 240 k-points): from 11 s (bands at 88 k-points) to 31 s (bands at 1,120 k-points) on 16 vCPUs (AMD EPYC), summing to 2.0 min.", "BoltzTraP2, band interpolation and Boltzmann transport, 4 runs (12 atoms, 5 bands): from 3 s (88 irreducible k-points) to 9 s (1,120 irreducible k-points) on 4 vCPUs (AMD EPYC), summing to 19 s.", "Together these used 34 vCPU-minutes."]}}